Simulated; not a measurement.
{"formula": "EuNiF5", "space_group": "C2/c", "property": "refractive index and optical absorption", "method": {"name": "r²SCAN+U by independent particles, moved to HSE06's gap, without excitons, local fields, phonons or spin–orbit coupling", "program": "dft", "known_error": "We have no test on magnets, and in our tests on 54 other crystals with direct gaps over 1.2 eV, it missed the refractive index measured below the gap by 3% on average."}, "notes": ["Spin–orbit coupling, which is left out, splits a partly filled f shell, and may change the gap and this spectrum markedly.", "The onsets share the error of HSE06's gap. In our tests on 44 magnetic insulators of 3d metals, HSE06 missed the measured gap, mostly an edge of absorption, by 0.7 eV on average, and was usually too wide.", "The remaining notes are on the crystal's structure and ground state.", "r²SCAN puts Eu's filled 4f levels too high, which narrows the gap of a compound of divalent Eu or closes it, and its volume can be 5% too small. It also binds trivalent Eu too weakly, by about 0.6 eV for each Eu atom beyond its usual error, in our test against measurement.", "Beside the open 4f shell of trivalent Ce, Eu or Yb, the gap in r²SCAN+U usually opens at the 4f levels, and was 4 to 8 times too narrow in our tests on five oxides.", "r²SCAN+U can choose the wrong magnetic order, or give one to a crystal that really has none."], "caution": "Some of these results are doubtful; see the notes after them.", "structure": {"cell": {"a": 9.057, "b": 6.558, "c": 7.679, "beta": 114.91}, "sites": [["Eu", "4e", 0, 0.445, 0.25], ["Ni", "4a", 0, 0, 0], ["F", "4e", 0, 0.0884, 0.25], ["F", "8f", 0.0158, 0.3049, 0.9703], ["F", "8f", 0.2366, 0.0325, 0.6228]], "relaxed_in": "r²SCAN+U (U = 2.4 eV on Ni)", "starting_structure": "a guess, made by putting other elements into another crystal's structure, and relaxing or resizing it with learned potentials"}, "values": {"refractive_index_at_long_wavelengths": 1.55, "electronic_permittivity": 2.39, "refractive_index_at_589_nm": 1.58, "refractive_index_at_589_nm_by_polarisation": {"at 26° from c": 1.48, "at 26° from b": 1.49, "perpendicular to the bc plane": 1.75}, "birefringence_at_long_wavelengths": 0.198, "birefringence_at_589_nm": 0.264, "abbe_number": 17, "onset_of_direct_absorption_at_1_per_μm_eV": 3.36, "onset_above_band_gap_eV": 0.03, "onset_of_direct_absorption_at_10_per_μm_eV": 3.42, "direct_absorption_at_589_nm_per_μm": 0, "efficiency_of_an_ideal_solar_cell_0.5_μm_thick_by_direct_absorption_percent": 1.4}, "ground_state": {"method": "r²SCAN+U", "program": "dft", "energy_above_hull_meV_per_atom": 68, "magnetic_order": "antiferromagnetic"}, "notes_on_the_results": {"notes": ["Every transition is moved up by 2.64 eV, which makes the least direct gap 3.34 eV, as in HSE06. That is also its band gap, to within 0.02 eV.", "The transition across r²SCAN+U's least direct gap is forbidden or nearly so: its Kane energy 2|p|²/m is under 0.01 eV. No transition at that point up to 3.0 eV higher has a mean Kane energy of 1 eV. But absorption is strong just above that gap, so the transition across the least direct gap doesn't describe the edge.", "Some polarisation reaches 1 per μm at 3.34 eV, and at 3.88 eV all of them do, a spread of 0.54 eV. The first polarisation lies at 15° from a and the last at 38° from c, 67° apart. In between, the strongest absorption falls back to 0.00 per μm, at 3.65 eV.", "Up to 10 eV, the mean ε₂, smoothed by 0.1 eV, has peaks of 0.89 at 3.5 eV, 2.8 at 4.3 eV and 0.45 at 8.7 eV.", "The shift exceeds the gap that it corrects, so the strength of the absorption near the edge is uncertain. Where that absorption is strong, the index is uncertain too, even at long wavelengths. In a magnet one shift for all transitions is crude, and those within an ion's own shell, which colour many such crystals, are missing. Its magnetic order, with its orbitals, has less symmetry than the given structure, and so adds to any difference between polarisations. Domains, or warmth, would average that part out. r²SCAN+U misplaces the f levels of Eu, so the transitions from or to them are unreliable.", "The remaining notes are on the crystal's structure and ground state.", "Its Eu has a moment of about 6 μB, which marks it as trivalent, or nearly so. The real trivalent ion has no moment in its ground state, since its orbital moment, which is left out here, cancels its spin. r²SCAN+U also puts its one empty majority-spin 4f level at or just above the Fermi level, which closes any real gap or makes it far too narrow.", "In its magnetic order, a distortion strains the crystal by up to 0.6% and shifts atoms by up to 0.08 Å, which is averaged out in the structure that is given."]}, "run_times": {"this_property": ["HSE06 single point with band energies (28 atoms, 24 k-points, bands at 5 k-points, spin-polarised): 2.5 min on 16 vCPUs (Intel Xeon).", "r²SCAN+U single point with independent-particle optics (28 atoms, 120 k-points, 295 bands, k·p interpolation between the k-points, spin-polarised): 7.3 min on 16 vCPUs (Intel Xeon).", "r²SCAN+U single point with independent-particle optics (28 atoms, 120 k-points, 1 k-point for the optics, 105 empty bands, spin-polarised): 17 min on 16 vCPUs (Intel Xeon).", "Together these used 7.1 vCPU-hours."]}}